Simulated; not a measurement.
{"formula": "Zr2Ag2Al", "space_group": "Cmmm", "property": "electric field gradients and quadrupole couplings", "method": {"name": "r²SCAN", "program": "dft", "known_error": "In our tests on 74 crystals, 83 quadrupole couplings of various elements lay typically 10% from the measured ones, and within 25% four times in five, though small ones can be far off."}, "notes": ["The gradients are for atoms at rest. Vzz is the tensor's principal value of largest size. A coupling is the size of eQVzz/h, for the isotope's tabulated quadrupole moment Q (Stone, IAEA, INDC(NDS)-0833, 2021)."], "caution": "Some of these results are doubtful; see the notes after them.", "structure": {"cell": {"a": 3.031, "b": 21.492, "c": 3.003}, "sites": [["Zr", "4i", 0, 0.094, 0], ["Ag", "4j", 0, 0.305, 0.5], ["Al", "2c", 0.5, 0, 0.5]], "relaxed_in": "r²SCAN", "starting_structure": "a calculated one from the Alexandria database"}, "values": {"sites": {"Zr": {"Vzz_1e21_V_per_m2": 0.94, "asymmetry": 0.91, "isotope": "91Zr", "quadrupole_coupling_size_MHz": 3.99, "highest_NQR_line_MHz": 1.07}, "Ag": {"Vzz_1e21_V_per_m2": 1.43, "asymmetry": 0.78}, "Al": {"Vzz_1e21_V_per_m2": -2.55, "asymmetry": 0.04, "Vzz_axis": "along b", "isotope": "27Al", "quadrupole_coupling_size_MHz": 9.05, "highest_NQR_line_MHz": 2.72}}}, "ground_state": {"method": "r²SCAN", "program": "dft", "energy_above_hull_meV_per_atom": 92, "magnetic_order": "none"}, "notes_on_the_results": {"notes": ["By Löwdin's projections, Al's p orbital along the axis of Vzz holds 0.92 electrons, and the two across it 0.74 each on average. These counts move charge from anions to cations, so they compare only between sites with like neighbours, and to about 0.03 electron. In our tests an imbalance of under 0.2 electron followed the gradient poorly.", "At Zr and Ag, a coarser mesh of k-points may change the gradient by up to a quarter, or by 0.04 × 10²¹ V/m² where it is small.", "Where the asymmetry is near 1, Vzz's sign and axis say little."]}, "run_times": {"this_property": ["r²SCAN single point with electric field gradients (5 atoms, 4,284 k-points): 11 s on 16 vCPUs (AMD EPYC).", "r²SCAN single point with electric field gradients (5 atoms, 1,920 k-points): 26 s on 4 vCPUs (AMD EPYC).", "r²SCAN single point (5 atoms, 896 k-points): 15 s on 4 vCPUs (AMD EPYC).", "Together these used 5.7 vCPU-minutes."]}}